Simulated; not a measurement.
{"material": "amorphous Hf₉₄Si₆ oxide", "family": "amorphous high-κ oxides", "design": {"base": "Hf", "second": "Si", "second_percent": 6, "third": null, "third_percent": 0, "fourth": null, "fourth_percent": 0, "nitrogen": 0}, "nominal_atomic_percent": {"Hf": 31.33, "O": 66.67, "Si": 2.0}, "method": "One cell of this glass, which learned potentials quenched from the melt and DFT then relaxed. One cell's values scatter about the glass's. Springs kept the hot anions from pairing. So fast a quench leaves more disorder than a real glass has, and the composition may really crystallise or unmix. VASP then calculated the cells in r²SCAN+rVV10 at one k-point, without spin. A cell counts as relaxed if no force is over 0.15 eV/Å. A learned potential proposes how the ions follow a strain or a field, and directions in which it slides are pinned. That can leave one cell's modulus a fifth too high. The moduli are Voigt's averages, an upper bound. Neighbours are counted within 1.32 times the cation's usual distance to its three nearest anions, and their means are over the cations. The mean bond length averages each kind of bond's median. The formation energy is from the elements' crystals and molecules, whose runs had their own cutoff and k-meshes, with no correction. The electrons' responses are plain r²SCAN's. The spectrum is of independent electrons on a finer mesh, with the empty bands raised by HSE06's shift. Tauc's line is fitted where α is 30,000 to 200,000 per cm, and no gap is given where it ends well below the cells' lowest transitions. The index is at 633 nm, from ε∞ in a finite field, with that spectrum's dispersion.", "check_against_measurements": {"summary": "Against measurements on dense films and bulk glasses of oxides and oxynitrides, this method's mean error, and its root-mean-square error in a change, were: density 1% low and 5% (45 cases); Young's modulus 18% low and 21% (29 cases); index 1% high and 3% (34 cases); dielectric constant κ 3% low and 37% (76 cases); Tauc gap 13% low and 23% (31 cases, and 1 with no value). Over amorphous materials of all sorts, they were 1% high and 2% for 50 bond lengths, and 1% high and 13% for 53 coordination numbers. No formation energy or thermal conductivity was compared.", "properties": {"density": {"bar": "met", "least_change_taken_as_resolved": "12%"}, "Young's modulus": {"bar": "missed, with an error in a change of 21% (23% among films), against a bar of 11% and 64% for predicting no change", "least_change_taken_as_resolved": "26%"}, "refractive index": {"bar": "missed, with an error in a change of 4.1% among films, against a bar of 3.5% and 19% for predicting no change", "least_change_taken_as_resolved": "7%"}, "dielectric constant κ": {"bar": "missed, with an error in a change of 37% (45% among films), against a bar of 15% and 90% for predicting no change", "least_change_taken_as_resolved": "57%"}, "Tauc gap": {"bar": "missed, with an error in a change of 23%, against a bar of 9% and 39% for predicting no change", "least_change_taken_as_resolved": "26%"}, "mean bond length": {"bar": "missed, with an error in a change of 2.7% among films, against a bar of 2% and 22% for predicting no change", "least_change_taken_as_resolved": "4%"}, "mean coordination number": {"bar": "missed, with an error in a change of 13% (15% among films), against a bar of 10% and 69% for predicting no change", "least_change_taken_as_resolved": "17%"}}}, "atoms_in_the_cell": {"Hf": 31, "O": 66, "Si": 2}, "density_g_per_cm3": 9.034, "youngs_modulus_gpa": 128.968, "mean_coordination": 6.242, "mean_bond_length_angstrom": 2.078, "formation_energy_ev_per_atom": -3.681, "static_dielectric_constant": 16.175, "refractive_index": 2.056, "tauc_gap_ev": 5.494, "bulk_modulus_gpa": 117.0, "shear_modulus_gpa": 48.989, "electronic_dielectric_constant": 4.108, "hse06_gap_between_levels_at_gamma_ev": 5.451, "failures": [], "structure_from_the_learned_potential": {"cubic_cell_side_angstrom": 10.722, "positions_angstrom": {"Hf": [[1.397, 7.33, 2.829], [5.511, 2.318, 0.174], [9.501, 8.48, 8.328], [1.189, 5.793, 9.782], [0.914, 8.842, 5.682], [3.715, 6.191, 7.338], [2.594, 1.312, 0.448], [6.047, 9.863, 0.163], [9.368, 3.252, 8.584], [8.861, 7.15, 5.147], [10.032, 1.042, 6.261], [8.927, 0.433, 0.515], [3.65, 9.792, 2.724], [3.947, 7.313, 0.367], [3.213, 9.323, 8.473], [5.227, 6.83, 3.994], [7.986, 1.914, 3.845], [5.018, 2.497, 4.174], [0.689, 9.181, 0.172], [4.426, 10.196, 5.805], [7.138, 4.9, 2.071], [10.218, 4.404, 3.721], [6.419, 4.832, 6.469], [3.196, 4.617, 2.311], [6.388, 8.36, 7.823], [6.898, 0.782, 7.464], [4.219, 2.324, 7.844], [8.482, 7.696, 2.037], [7.043, 5.713, 9.703], [0.334, 0.889, 3.172], [0.582, 5.484, 6.705]], "O": [[10.72, 4.791, 0.379], [8.133, 8.211, 6.794], [6.681, 3.924, 0.315], [5.909, 6.355, 7.967], [4.989, 8.731, 1.53], [4.709, 8.744, 4.306], [6.609, 6.826, 2.563], [4.41, 8.217, 7.098], [7.014, 0.984, 0.277], [1.284, 2.621, 10.492], [9.892, 2.348, 4.475], [8.077, 0.959, 5.665], [2.481, 9.771, 6.589], [2.645, 5.629, 0.536], [2.109, 6.872, 6.286], [4.535, 0.408, 0.796], [4.906, 8.71, 9.652], [7.843, 9.357, 0.976], [7.869, 7.513, 9.21], [7.722, 4.377, 8.116], [8.114, 6.045, 0.669], [3.152, 3.329, 4.056], [4.776, 4.225, 7.542], [6.959, 6.343, 5.228], [2.154, 10.321, 9.922], [4.582, 5.693, 5.559], [9.752, 9.876, 9.862], [5.215, 4.625, 2.989], [2.355, 8.539, 1.275], [10.553, 7.972, 1.627], [9.563, 5.175, 5.554], [5.39, 6.112, 10.687], [8.746, 1.373, 8.037], [4.351, 0.145, 7.95], [8.968, 0.759, 2.535], [0.268, 7.621, 9.565], [4.293, 0.524, 4.034], [1.424, 1.487, 4.835], [6.103, 2.108, 8.79], [3.781, 2.919, 1.389], [2.863, 7.34, 9.257], [9.477, 2.481, 10.602], [0.291, 2.854, 2.207], [10.494, 9.945, 7.178], [7.005, 10.024, 8.892], [10.366, 5.091, 8.502], [3.769, 2.224, 9.754], [8.391, 8.497, 3.798], [0.162, 7.398, 4.389], [6.675, 3.372, 5.079], [2.135, 8.953, 3.876], [2.28, 0.585, 2.329], [2.139, 5.087, 8.136], [10.624, 2.761, 7.18], [8.467, 3.61, 2.827], [1.104, 4.188, 5.201], [10.575, 10.322, 4.664], [3.551, 6.661, 2.718], [6.275, 9.847, 6.386], [10.434, 7.389, 6.817], [2.716, 2.65, 6.646], [1.271, 5.284, 2.906], [5.242, 1.535, 6.109], [9.024, 5.981, 3.153], [6.25, 1.998, 2.747], [0.202, 0.177, 1.139]], "Si": [[2.063, 2.89, 5.227], [0.064, 3.216, 0.629]]}}, "structure_relaxed_by_dft": {"cubic_cell_side_angstrom": 10.69, "positions_angstrom": {"Hf": [[1.394, 7.315, 2.815], [5.479, 2.301, 0.227], [9.468, 8.46, 8.306], [1.188, 5.773, 9.757], [0.919, 8.804, 5.662], [3.705, 6.161, 7.321], [2.542, 1.298, 0.452], [6.037, 9.829, 0.156], [9.344, 3.232, 8.558], [8.825, 7.14, 5.129], [10.024, 1.038, 6.233], [8.901, 0.449, 0.493], [3.661, 9.762, 2.699], [3.939, 7.286, 0.363], [3.206, 9.29, 8.44], [5.214, 6.8, 3.977], [7.963, 1.903, 3.821], [4.995, 2.499, 4.136], [0.685, 9.161, 0.167], [4.411, 10.163, 5.778], [7.115, 4.874, 2.066], [10.182, 4.394, 3.713], [6.402, 4.808, 6.447], [3.163, 4.602, 2.32], [6.364, 8.332, 7.798], [6.879, 0.785, 7.437], [4.206, 2.309, 7.848], [8.449, 7.675, 2.024], [7.031, 5.673, 9.668], [0.336, 0.88, 3.157], [0.564, 5.457, 6.693]], "O": [[10.681, 4.814, 0.421], [8.107, 8.194, 6.77], [6.658, 3.909, 0.309], [5.894, 6.324, 7.935], [4.993, 8.687, 1.52], [4.695, 8.716, 4.28], [6.587, 6.8, 2.543], [4.395, 8.188, 7.065], [6.988, 0.975, 0.274], [1.277, 2.659, 10.435], [9.855, 2.339, 4.452], [8.062, 0.956, 5.644], [2.477, 9.748, 6.561], [2.641, 5.604, 0.539], [2.099, 6.844, 6.263], [4.501, 0.388, 0.818], [4.89, 8.679, 9.613], [7.828, 9.328, 0.96], [7.842, 7.487, 9.182], [7.703, 4.352, 8.076], [8.092, 6.021, 0.663], [3.125, 3.311, 4.067], [4.765, 4.204, 7.522], [6.926, 6.328, 5.204], [2.159, 10.289, 9.888], [4.57, 5.661, 5.541], [9.727, 9.853, 9.828], [5.188, 4.613, 2.998], [2.354, 8.513, 1.263], [10.515, 7.983, 1.632], [9.51, 5.157, 5.546], [5.38, 6.086, 10.648], [8.738, 1.364, 8.025], [4.356, 0.137, 7.931], [8.959, 0.746, 2.51], [0.291, 7.613, 9.521], [4.313, 0.529, 4.0], [1.387, 1.473, 4.861], [6.087, 2.098, 8.772], [3.752, 2.897, 1.424], [2.866, 7.296, 9.22], [9.44, 2.493, 10.59], [0.324, 2.846, 2.209], [10.483, 9.914, 7.161], [7.007, 9.992, 8.865], [10.324, 5.077, 8.505], [3.749, 2.203, 9.758], [8.344, 8.486, 3.782], [0.151, 7.366, 4.369], [6.667, 3.348, 5.046], [2.133, 8.924, 3.865], [2.277, 0.575, 2.348], [2.128, 5.06, 8.11], [10.593, 2.783, 7.136], [8.467, 3.589, 2.792], [1.087, 4.178, 5.186], [10.535, 10.277, 4.644], [3.531, 6.644, 2.708], [6.254, 9.818, 6.367], [10.397, 7.364, 6.795], [2.69, 2.645, 6.663], [1.257, 5.273, 2.901], [5.214, 1.542, 6.091], [8.983, 5.962, 3.146], [6.236, 2.035, 2.681], [0.241, 0.233, 1.09]], "Si": [[2.04, 2.877, 5.242], [0.063, 3.233, 0.64]]}}, "run_times": ["melt and quench on the learned potential PET-MAD-S 1.6 (with VASP's single points, to correct its pressure), 6 runs (99 atoms): 3,833 to 8,367 s each on 4 vCPUs (AMD EPYC, Intel Xeon).", "r²SCAN+rVV10 relaxation in VASP, 6 runs (99 atoms): 247 to 392 s each on 16 vCPUs (AMD EPYC, Intel Xeon).", "r²SCAN response to a field in VASP, 4 runs (99 atoms): 1,211 to 1,835 s each on 16 vCPUs (AMD EPYC).", "r²SCAN+rVV10 force constants in VASP, 4 runs (99 atoms): 542 to 768 s each on 16 vCPUs (AMD EPYC).", "r²SCAN+rVV10 elastic constants in VASP, 6 runs (99 atoms): 840 to 1,794 s each on 16 vCPUs (AMD EPYC, Intel Xeon).", "HSE06 levels in VASP, 4 runs (99 atoms): 193 to 329 s each on 16 vCPUs (AMD EPYC).", "r²SCAN optical spectrum in VASP, 4 runs (99 atoms): 517 to 1,140 s each on 16 vCPUs (AMD EPYC)."]}